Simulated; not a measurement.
{"formula": "RhRuF6", "space_group": "P312", "property": "altermagnetism and spin splitting", "method": {"name": "r²SCAN", "program": "dft", "known_error": "Its classing of a given order agreed with a second analysis for all 137 antiferromagnets in our tests, so it is as sure as the calculated order and structure."}, "notes": ["These values belong to the calculated collinear order, which may well not be the real one, and another order would have others.", "The remaining notes are on the crystal's structure and ground state.", "r²SCAN can choose the wrong magnetic order, or give one to a crystal that really has none."], "caution": "The crystal's structure or ground state is in some doubt; see the notes after the results.", "structure": {"cell": {"a": 4.84, "c": 4.57}, "sites": [["Rh", "1a", 0, 0, 0], ["Ru", "1d", "1/3", "2/3", 0.5], ["F", "6l", 0.3438, 0.0057, 0.2476]], "relaxed_in": "r²SCAN", "starting_structure": "a calculated one from the Alexandria database"}, "values": {"is_altermagnet": false, "largest_spin_moment_within_a_sphere_μB": 0.65}, "ground_state": {"method": "r²SCAN", "program": "dft", "energy_above_hull_meV_per_atom": 18, "magnetic_order": "antiferromagnetic", "kind_of_order_is_decided_in_this_method": false}, "notes_on_the_results": {"notes": ["In the calculated order, spins are opposed in all of the Ru–Ru pairs at 4.57 Å and in 2/3 at 4.84 Å. The real crystal's pattern can be another.", "It isn't an altermagnet, since a translation takes one spin's atoms to the other's, which makes the two spins' bands the same at every k-point. None of the orders that were searched is one.", "The remaining notes are on the crystal's structure and ground state.", "The crystal lies 18 meV per atom above another structure of this formula, one from OQMD in space group R-3.", "The magnetic order is undecided, since the lowest states are too close to rank with confidence.", "The gap depends on the order: in r²SCAN and on the same k-points, another state, with a net moment of 1.0 μB per formula unit, has a gap that is 0.13 eV narrower.", "Without a U, the gap in r²SCAN of a compound with moments on an open d shell can be several times too narrow.", "The ground state leaves out spin–orbit coupling, which is strong on Ru, and can change or remove the moments, and with them the order and any gap."]}}